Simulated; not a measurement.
{"formula": "CsMn4Cl9", "space_group": "I4_1/a", "property": "phonon spectrum", "method": {"name": "harmonic phonons by finite displacements in r²SCAN+U+rVV10", "program": "The DFT code for the forces and phonopy 4.13 for the interpolation, with our own scripts for the force constants and sums", "known_error": "In our tests of r²SCAN on magnetic insulators, mostly with a U, the highest optical frequency at Γ, without any longitudinal shift, was typically 1% from the measured one and at worst 35% (17 crystals), and the entropy, which lacks the spins' part, up to 22% too low (4)."}, "notes": ["The force constants are from frozen waves at 6 distinct wavevectors, on a superlattice that is at least 19 Å across.", "Its magnetic state has less symmetry than its space group, as has any distortion that comes with it, which can split modes, and where it makes two kinds of one named point, the softer is listed.", "The LO–TO splitting is from Born charges and ε∞ found by perturbation theory with PBEsol+U, on the crystal as relaxed in PBEsol+U, with a U of 3.9 eV on Mn, so the longitudinal modes and the highest frequency are less sure than the rest.", "The optical frequencies at Γ are without the shift of the longitudinal modes.", "The sums over the modes are given whether or not the crystal survives to each temperature, and leave out anharmonicity, thermal expansion and the spins' part.", "An instability between the calculated wavevectors could be missed, as could a weak one to a uniform strain.", "The Debye temperature is that of a Debye spectrum with the same mean frequency, and can lie far from the usual one, which rests on the sound waves.", "The dispersion's lines are in the reciprocal axes of the conventional cell, and run from Γ up to the wave that doubles the primitive cell. A point with * is interpolated, which is least sure for the lowest branches, and can make a real mode imaginary. At ζ = 0 the longitudinal modes have their shift for that direction. The moments make some equivalent directions unlike. Each line is only one of those, and its indices don't say which.", "Wavevectors q are in the reciprocal axes of the conventional cell.", "The remaining notes are on the crystal's structure and ground state.", "In our tests on five chlorides and bromides, the gap in r²SCAN with a U was up to 1.5 eV too narrow.", "r²SCAN+U+rVV10 can choose the wrong magnetic order, or give one to a crystal that really has none."], "values": {"has_imaginary_modes": false, "highest_frequency_cm-1": 286, "optical_frequencies_at_gamma_cm-1": [44, 46, 46, 48, 51, 51, 61, 67, 70, 70, 76, 77, 77, 78, 82, 86, 87, 93, 94, 97, 99, 100, 101, 102, 102, 103, 106, 113, 113, 114, 116, 118, 127, 128, 130, 131, 144, 144, 146, 148, 148, 151, 155, 165, 166, 168, 175, 176, 178, 188, 200, 202, 202, 203, 204, 211, 212, 214, 219, 220, 222, 223, 227, 228, 228, 230, 240, 240, 241, 242, 244, 245, 247, 251, 252, 256, 258, 258, 264, 264, 274], "highest_longitudinal_frequency_at_gamma_cm-1": 286, "frequencies_at_zone_boundary_cm-1": {"q = (1/2, 0, 1/2)": [31, 36, 38, 41, 42, 46, 48, 50, 57, 61, 63, 63, 68, 71, 72, 78, 80, 81, 82, 85, 92, 92, 96, 100, 101, 102, 103, 104, 106, 108, 111, 113, 114, 118, 125, 126, 127, 129, 134, 139, 141, 144, 146, 152, 155, 158, 167, 168, 171, 171, 178, 180, 192, 197, 198, 202, 203, 207, 210, 212, 212, 221, 222, 223, 226, 226, 228, 233, 235, 238, 240, 242, 242, 245, 246, 246, 256, 258, 259, 261, 263, 270, 271, 283], "q = (1/2, 1/2, 0)": [36, 36, 39, 39, 44, 44, 49, 49, 57, 57, 63, 63, 73, 73, 75, 75, 81, 81, 86, 86, 90, 90, 97, 97, 99, 99, 104, 104, 111, 111, 114, 114, 117, 117, 123, 123, 128, 128, 134, 134, 143, 143, 147, 147, 162, 162, 166, 166, 167, 167, 181, 181, 197, 197, 202, 202, 205, 205, 215, 215, 216, 216, 223, 223, 225, 225, 235, 235, 237, 237, 243, 243, 245, 245, 248, 248, 251, 251, 259, 259, 263, 263, 271, 271], "q = (0, 0, 1)": [41, 41, 44, 44, 44, 44, 51, 51, 53, 53, 68, 68, 70, 70, 72, 72, 82, 82, 82, 84, 90, 90, 95, 95, 100, 100, 104, 104, 107, 108, 111, 111, 119, 119, 126, 127, 130, 130, 136, 137, 137, 138, 154, 154, 158, 158, 167, 168, 173, 173, 176, 177, 193, 194, 202, 203, 205, 206, 210, 211, 215, 216, 226, 226, 228, 228, 233, 234, 237, 237, 243, 243, 246, 246, 247, 248, 249, 250, 260, 260, 265, 265, 266, 267]}, "dispersion_cm-1": {"(ζ, 0, 0)": {"ζ = 0": [0, 0, 0, 44, 46, 46, 48, 51, 53, 61, 67, 70, 70, 76, 77, 78, 78, 81, 86, 87, 93, 94, 97, 99, 101, 102, 102, 103, 106, 109, 113, 113, 116, 118, 118, 127, 128, 130, 131, 144, 144, 148, 148, 151, 151, 155, 165, 168, 168, 175, 176, 178, 188, 200, 202, 202, 204, 211, 212, 214, 216, 219, 220, 222, 227, 228, 228, 230, 240, 240, 241, 242, 244, 245, 247, 247, 251, 256, 258, 258, 264, 264, 274, 274], "ζ = 1/2*": [26, 29, 42, 43, 45, 46, 50, 50, 52, 58, 60, 67, 68, 72, 79, 80, 80, 82, 85, 85, 89, 93, 96, 98, 100, 101, 102, 104, 106, 109, 112, 116, 118, 120, 121, 124, 126, 129, 131, 137, 144, 146, 148, 152, 158, 159, 161, 164, 173, 174, 178, 179, 191, 193, 200, 206, 207, 209, 212, 213, 215, 216, 223, 224, 226, 227, 229, 231, 239, 240, 242, 245, 245, 246, 248, 248, 251, 252, 257, 258, 263, 267, 269, 273], "ζ = 1": [41, 41, 44, 44, 44, 44, 51, 51, 53, 53, 68, 68, 70, 70, 72, 72, 82, 82, 82, 84, 90, 90, 95, 95, 100, 100, 104, 104, 107, 108, 111, 111, 119, 119, 126, 127, 130, 130, 136, 137, 137, 138, 154, 154, 158, 158, 167, 168, 173, 173, 176, 177, 193, 194, 202, 203, 205, 206, 210, 211, 215, 216, 226, 226, 228, 228, 233, 234, 237, 237, 243, 243, 246, 246, 247, 248, 249, 250, 260, 260, 265, 265, 266, 267]}, "(ζ, ζ, 0)": {"ζ = 0": [0, 0, 0, 44, 46, 46, 48, 51, 53, 61, 67, 70, 70, 76, 77, 78, 78, 81, 86, 87, 93, 94, 97, 100, 101, 102, 102, 103, 106, 108, 113, 114, 116, 118, 118, 127, 128, 130, 131, 144, 145, 148, 148, 150, 151, 155, 165, 167, 169, 175, 176, 178, 188, 200, 202, 203, 204, 211, 212, 214, 216, 219, 220, 222, 227, 228, 228, 230, 240, 240, 241, 242, 243, 245, 247, 247, 252, 256, 258, 258, 264, 264, 273, 274], "ζ = 1/4*": [19, 22, 34, 44, 44, 45, 49, 50, 52, 59, 62, 70, 71, 75, 75, 77, 83, 84, 85, 85, 88, 94, 98, 99, 100, 100, 102, 105, 106, 111, 113, 116, 117, 117, 122, 125, 126, 127, 132, 141, 143, 146, 148, 152, 156, 157, 165, 167, 168, 173, 175, 181, 191, 199, 200, 205, 207, 208, 212, 213, 215, 220, 222, 223, 226, 226, 230, 232, 239, 239, 242, 243, 244, 245, 248, 249, 251, 254, 257, 257, 263, 266, 269, 274], "ζ = 1/2": [36, 36, 39, 39, 44, 44, 49, 49, 57, 57, 63, 63, 73, 73, 75, 75, 81, 81, 86, 86, 90, 90, 97, 97, 99, 99, 104, 104, 111, 111, 114, 114, 117, 117, 123, 123, 128, 128, 134, 134, 143, 143, 147, 147, 162, 162, 166, 166, 167, 167, 181, 181, 197, 197, 202, 202, 205, 205, 215, 215, 216, 216, 223, 223, 225, 225, 235, 235, 237, 237, 243, 243, 245, 245, 248, 248, 251, 251, 259, 259, 263, 263, 271, 271]}, "(0, 0, ζ)": {"ζ = 0": [0, 0, 0, 44, 46, 46, 51, 51, 53, 61, 67, 70, 72, 76, 77, 77, 78, 81, 86, 87, 93, 94, 97, 99, 100, 101, 102, 102, 103, 106, 113, 113, 114, 116, 118, 127, 130, 130, 131, 144, 144, 146, 148, 148, 151, 162, 165, 166, 168, 175, 176, 178, 188, 200, 202, 202, 203, 206, 211, 212, 214, 220, 222, 223, 227, 228, 228, 230, 237, 240, 241, 242, 244, 245, 247, 247, 251, 252, 258, 258, 264, 264, 274, 286], "ζ = 1/2*": [31, 32, 44, 44, 45, 46, 48, 51, 51, 54, 62, 63, 63, 70, 77, 79, 80, 80, 84, 88, 89, 96, 100, 100, 101, 101, 103, 103, 104, 109, 109, 110, 113, 123, 123, 127, 127, 133, 134, 139, 140, 144, 151, 156, 158, 158, 164, 166, 167, 175, 175, 184, 187, 198, 202, 203, 203, 203, 210, 211, 212, 220, 220, 221, 226, 228, 228, 232, 236, 236, 239, 241, 243, 245, 246, 249, 256, 258, 259, 263, 263, 264, 273, 281], "ζ = 1": [41, 41, 44, 44, 44, 44, 51, 51, 53, 53, 68, 68, 70, 70, 72, 72, 82, 82, 82, 84, 90, 90, 95, 95, 100, 100, 104, 104, 107, 108, 111, 111, 119, 119, 126, 127, 130, 130, 136, 137, 137, 138, 154, 154, 158, 158, 167, 168, 173, 173, 176, 177, 193, 194, 202, 203, 205, 206, 210, 211, 215, 216, 226, 226, 228, 228, 233, 234, 237, 237, 243, 243, 246, 246, 247, 248, 249, 250, 260, 260, 265, 265, 266, 267]}}, "density_of_states": {"bin_width_cm-1": 20, "percent_of_modes": [0, 3, 9, 7, 10, 11, 8, 6, 7, 4, 9, 10, 10, 5, 0]}, "mean_frequency_cm-1": 153, "mean_frequency_by_element_cm-1": {"Cs": 48, "Mn": 149, "Cl": 166}, "debye_temperature_of_the_mean_frequency_K": 293, "widest_gap_cm-1": 0, "zero_point_energy_meV_per_atom": 28.4, "vibrational_free_energy_meV_per_atom": {"50 K": 28, "100 K": 23, "200 K": 1, "298 K": -33, "600 K": -177, "1000 K": -429}, "vibrational_entropy_J_per_K_mol_atoms": {"50 K": 5.1, "100 K": 13.9, "200 K": 27.7, "298 K": 36.8, "600 K": 53.8, "1000 K": 66.4}, "isochoric_heat_capacity_J_per_K_mol_atoms": {"50 K": 8.7, "100 K": 16.7, "200 K": 22.2, "298 K": 23.6, "600 K": 24.6, "1000 K": 24.8}, "isochoric_specific_heat_at_298_K_J_per_g_K": 0.493, "mean_on_site_force_constant_N_per_m": {"Cs": 20, "Mn": 90, "Cl": 67}, "rms_displacement_along_one_axis_at_298_K_Å": {"Cs": 0.17, "Mn": 0.132, "Cl": 0.134}, "rms_displacement_along_one_axis_at_0_K_Å": {"Cs": 0.053, "Mn": 0.054, "Cl": 0.06}, "rms_displacement_by_axis_at_298_K_Å": {"Cs": {"c": 0.171, "perpendicular to c": 0.17}, "Mn": {"c": 0.13, "perpendicular to c": 0.133}, "Cl": {"c": 0.132, "perpendicular to c": 0.135}}}, "structure": {"origin_choice": 2, "cell": {"a": 11.589, "c": 10.295}, "sites": [["Cs", "4a", 0, 0.25, 0.125], ["Mn", "16f", 0.1039, 0.0431, 0.6319], ["Cl", "4b", 0, 0.25, 0.625], ["Cl", "16f", 0.0971, 0.0428, 0.3808], ["Cl", "16f", 0.1022, 0.051, 0.8706]], "relaxed_in": "r²SCAN+U+rVV10 (U = 1.7 eV on Mn)", "starting_structure": "a calculated one from the Materials Project"}, "ground_state": {"method": "r²SCAN+U+rVV10", "program": "dft", "energy_above_hull_meV_per_atom": 0, "magnetic_order": "antiferromagnetic"}, "notes_on_the_results": {"notes": ["The zone's boundary is listed only where a wave doubles the cell. The softest mode there has 50% of its kinetic energy on Cl, 34% on Mn and 16% on Cs.", "The spectrum has no gap wider than 6 cm⁻¹.", "The forces are those of its calculated antiferromagnetic order at 0 K."]}, "run_times": {"this_property": ["r²SCAN+U+rVV10 single point, 194 runs (spin-polarised): from 24 s (56 atoms, 12 k-points) to 1.8 min (112 atoms, 6 k-points) on 16 vCPUs (AMD EPYC), summing to 3.7 h.", "PBEsol+U single point, 2 runs (56 atoms, spin-polarised): 14 s (8 k-points) and 32 s (36 k-points) on 16 vCPUs (AMD EPYC).", "PBEsol+U relaxation (56 atoms, 8 k-points, spin-polarised, 5 steps): 32 s on 16 vCPUs (AMD EPYC).", "PBEsol+U single point with band energies, 2 runs (56 atoms, 36 k-points, spin-polarised): 59 s (bands at 19 k-points) and 2.4 min (bands at 52 k-points) on 16 vCPUs (AMD EPYC).", "PBEsol+U DFPT permittivity and Born charges with their ground state (56 atoms, 8 k-points, further k-points of its own for the field's response, spin-polarised): 2.6 min on 16 vCPUs (AMD EPYC).", "phonopy, phonon spectrum and thermal properties from given force constants (28 atoms): 7 s on 4 vCPUs (AMD EPYC).", "phonopy, phonon density of states from given force constants (28 atoms): 3 s on 4 vCPUs (AMD EPYC).", "phonopy, phonon dispersion from given force constants (28 atoms): 2 s on 4 vCPUs (AMD EPYC).", "Together these used 62 vCPU-hours."]}}